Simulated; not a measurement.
{"formula": "BaSr2Y2Cu2PtO10", "space_group": "Cm", "property": "magnetic ground state among collinear orders", "method": {"name": "r²SCAN+U (U = 3 eV on Cu)", "program": "dft", "known_error": "It can choose the wrong order, or give one to a crystal that really has none, and on three antiferromagnets of divalent Cu in our tests, r²SCAN with a U made the strongest coupling 1.3 to 1.9 times the measured one. Its competing phases and elements may have used one too. Put on one zero, their energies agreed within 0.13 meV per atom in nine of ten, but about one magnetic run in fifty ended in another state."}, "notes": ["The moments are spins alone, and a site's is that within a sphere whose radius is about 0.4 of its atom's shortest bond.", "A label such as Cu1 counts that element's sites, in the structure's order.", "The values with spin–orbit coupling rest on a further run, with no atom moved and the spins started along c. All the others leave it out.", "In our tests on ten oxides and oxychlorides of divalent Cu, the gap in r²SCAN with a U missed measured ones by 0.4 eV on average, and was from 1.0 too narrow to 0.4 too wide.", "Where Cu is beyond divalent, the gap and the moments can be false: r²SCAN with a U gave both to LaCuO₃, whose films are paramagnetic metals (Wang et al., arXiv:2504.07369, 2025)."], "caution": "Some of these results are doubtful; see the notes after them.", "structure": {"cell": {"a": 12.302, "b": 5.689, "c": 7.354, "beta": 105.55}, "sites": [["Ba", "2a", -0.0007, 0, 0.0002], ["Sr", "2a", 0.1497, 0, 0.5273], ["Sr", "2a", 0.2972, 0, 0.0517], ["Y", "2a", 0.4593, 0, 0.6548], ["Y", "2a", 0.8387, 0, 0.4004], ["Cu", "2a", 0.5621, 0, 0.3276], ["Cu", "2a", 0.7362, 0, 0.7272], ["Pt", "2a", 0.648, 0, 0.0281], ["O", "2a", 0.4772, 0, 0.9825], ["O", "2a", 0.8149, 0, 0.0724], ["O", "4b", 0.1323, 0.2699, 0.8114], ["O", "4b", 0.1697, 0.2703, 0.2459], ["O", "4b", 0.3245, 0.2634, 0.6462], ["O", "4b", 0.4739, 0.2362, 0.4076]], "relaxed_in": "r²SCAN+U (U = 3 eV on Cu)", "starting_structure": "a calculated one from the Materials Project"}, "values": {"magnetic_order": "ferrimagnetic", "kind_of_order_is_decided_in_this_method": true, "net_moment_μB_per_formula_unit": 0.0, "site_moments_μB": {"Cu1": 0.64, "Cu2": -0.64, "O3": -0.08, "O4": 0.08, "O5": -0.09, "O6": 0.1}, "with_spin_orbit": {"sizes_of_spin_moments_μB": {"Cu": 0.64}}, "without_it_on_the_same_k_points": {"sizes_of_spin_moments_μB": {"Cu": 0.64}}, "list_of_orders": [{"order": "spins opposed in all of the Cu1–Cu2 pairs at 3.14 Å, all at 5.40 Å, all of the Cu1–Cu1 pairs at 5.69 Å and half of the Cu1–Cu2 pairs at 5.85 Å", "energy_meV_per_magnetic_atom": -2.8}, {"order": "the ground state's order (spins opposed in all of the Cu1–Cu2 pairs at 3.14 Å, all at 5.40 Å, none of the Cu1–Cu1 pairs at 5.69 Å and all of the Cu1–Cu2 pairs at 5.85 Å)", "energy_meV_per_magnetic_atom": -2.7}, {"order": "spins opposed in all of the Cu1–Cu2 pairs at 3.14 Å, none at 5.40 Å, all of the Cu1–Cu1 pairs at 5.69 Å and half of the Cu1–Cu2 pairs at 5.85 Å", "energy_meV_per_magnetic_atom": -2.0}, {"order": "parallel spins", "energy_meV_per_magnetic_atom": 0}]}, "ground_state": {"method": "r²SCAN+U", "program": "dft", "energy_above_hull_meV_per_atom": 14}, "notes_on_the_results": {"notes": ["By their coarse meshes of k-points, the list's energies can be several meV off.", "Its opposed Cu moments are equal, as in an antiferromagnet, and it counts as ferrimagnetic only because no symmetry relates their sites. Spins are opposed in all of the Cu1–Cu2 pairs at 3.14 Å.", "No state is clearly lower than this one, of those found from 13 collinear starts. The list's distances and energies, per Cu, are from rougher runs with fewer k-points, on the structure relaxed from parallel spins. With the full k-points, and relaxed only where that promised a gain, this state lies 2.7 meV per Cu below parallel spins. Relaxing this order promised next to no gain, so its structure is the one to which the parallel start relaxed. The list leaves out further states, from −1.9 up.", "The electrons with a U may settle in several states, and this is the lowest that a search found in this cell."]}}